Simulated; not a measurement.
{"formula": "Rb5YbO4", "space_group": "Pmmn", "property": "relaxed structure and formation energy", "method": {"name": "r²SCAN", "program": "our DFT code", "known_error": "On oxides and halides in our tests, it missed measured formation enthalpies by 0.07 eV per atom and volumes by 1% on average. Its competing phases and elements may have used any of our builds. Put on one zero, their energies agreed within 0.13 meV per atom in nine of ten, but about one magnetic run in fifty ended in another state."}, "notes": ["The values with spin–orbit coupling rest on a further run, with no atom moved and the spins started along c. All the others leave it out. In our tests on six compounds, our DFT code and VASP differed by 0.01 eV per atom on average in the coupling's effect on the formation energy.", "The hull is built from a list of measured and predicted phases of these elements, in the same method. Most of those were relaxed by a learned potential and then loosely by DFT, which in a few left the potential's cell as it was.", "A label such as Rb1 counts that element's sites, in the structure's order.", "The formation energy is relative to bcc Rb, fcc Yb and O₂ molecules.", "Our list of phases has no other structure of this formula, so none was compared.", "r²SCAN binds trivalent Yb too weakly, by about 0.6 eV for each Yb atom beyond its usual error, and divalent YbCl₂ by 0.4, in our tests against measurement. It also puts Yb's filled 4f levels too high, which narrows the gap of a compound of divalent Yb or closes it.", "Its gap is called direct or indirect in the zone of the magnetic cell, which is twice as large as the crystal's primitive cell and folds its bands.", "Beside the open 4f shell of trivalent Ce, Eu or Yb, the gap in r²SCAN usually opens at the 4f levels, and was 4 to 8 times too narrow in our tests on five oxides.", "With spin–orbit coupling a gap in r²SCAN is usually too narrow, so it needn't be nearer the real one than the gap without.", "r²SCAN can choose the wrong magnetic order, or give one to a crystal that really has none."], "caution": "Some of these results are doubtful; see the notes after them.", "values": {"formation_energy_eV_per_atom": -1.714, "energy_above_hull_meV_per_atom": 6, "cohesive_energy_eV_per_atom": 3.43, "band_gap_eV": 1.0, "gap_is_direct": true, "least_direct_gap_eV": 1.0, "density_g_per_cm3": 4.48, "volume_Å3_per_atom": 24.65, "magnetic_order": "antiferromagnetic", "kind_of_order_is_decided_in_this_method": false, "net_moment_μB_per_formula_unit": 0.0, "formation_energy_with_spin_orbit_eV_per_atom": -1.728, "band_gap_with_spin_orbit_eV": 0.74, "dimensions_of_bonding": 3, "is_polar": false, "nearest_neighbours_Å": {"Yb–O": 2.12, "Rb–O": 2.79}, "neighbours": {"Rb1": "4 O (2 at 2.80 and 2 at 2.98 Å) [RbO₄ tetrahedron, angles 103 to 127°]", "Rb2": "4 O at 2.79 to 2.92 Å [RbO₄, with angles of 72 to 131°]", "Yb": "4 O (2 at 2.12 and 2 at 2.13 Å) [YbO₄ tetrahedron, angles 106 to 118°]", "O1": "1 Yb at 2.13 Å and 5 Rb (2 at 2.79, 2 at 2.83 and 1 at 2.98 Å)", "O2": "1 Yb at 2.12 Å and 5 Rb (1 at 2.80, 2 at 2.90 and 2 at 2.92 Å)"}, "shortest_distances_of_other_pairs_Å": {"Rb–Rb": 3.34, "Rb–Yb": 3.57}, "lowest_mixture_of_other_formulas": [{"formula": "Rb2O", "space_group": "Fm-3m", "share_of_atoms": 0.6, "formation_energy_eV_per_atom": -1.059, "structure_is_from": "the Materials Project"}, {"formula": "RbYbO2", "space_group": "R-3m", "share_of_atoms": 0.4, "formation_energy_eV_per_atom": -2.71, "structure_is_from": "the Materials Project"}], "energy_above_that_mixture_meV_per_atom": 6}, "structure": {"origin_choice": 2, "cell": {"a": 8.411, "b": 8.937, "c": 6.559}, "sites": [["Rb", "2a", 0.25, 0.25, 0.1608], ["Rb", "8g", 0.0154, 0.5607, 0.2599], ["Yb", "2b", 0.25, 0.75, 0.7848], ["O", "4e", 0.25, 0.5488, 0.959], ["O", "4f", 0.5345, 0.25, 0.3819]], "relaxed_in": "r²SCAN", "before_relaxation": {"source": "a guess, made by putting other elements into another crystal's structure, and relaxing or resizing it with learned potentials", "space_group": "Pmmn", "origin_choice": 2, "cell": {"a": 8.382, "b": 8.962, "c": 6.558}, "sites": [["Rb", "2a", 0.25, 0.25, 0.1561], ["Rb", "8g", 0.0157, 0.5606, 0.2611], ["Yb", "2b", 0.25, 0.75, 0.7868], ["O", "4e", 0.25, 0.5477, 0.9593], ["O", "4f", 0.534, 0.25, 0.382]]}}, "notes_on_the_results": {"notes": ["DFT reaches this structure both by itself and after a learned potential has taken the relaxation's first steps. No distortion of lower symmetry was looked for, except any that an order of spins or orbitals brings, so the crystal may be unstable against one.", "The relaxed crystal is itself among the listed phases, one built by analogy with a form of Rb₅TmO₄.", "The magnetic order is undecided, since the states that were compared may fill their orbitals differently.", "Its band edges weren't searched for again with spin–orbit coupling, so its gap with that may be too wide."]}, "run_times": {"relaxation_and_ground_state": ["The learned potential PET-MAD, first guess at the structure, which DFT may not use (20 atoms): 15 s on 4 vCPUs (Intel Xeon).", "Our DFT code, r²SCAN single point, 2 runs (20 atoms, 24 k-points, spin-polarised): 73 to 79 s each on 4 vCPUs (Intel Xeon).", "Our DFT code, r²SCAN relaxation (20 atoms, 54 k-points, spin-polarised, 7 steps): 2.0 min on 16 vCPUs (Intel Xeon).", "Our DFT code, r²SCAN single point, 12 runs (spin-polarised): from 7 s (20 atoms, 54 k-points, light settings) to 59 s (20 atoms, 128 k-points) on 16 vCPUs, summing to 4.5 min.", "Our DFT code, r²SCAN single point (20 atoms, 54 k-points, light settings): 25 s on 4 vCPUs (Intel Xeon).", "Our DFT code, r²SCAN relaxation, 3 runs (spin-polarised, 4 steps): from 7 s (20 atoms, 24 k-points) to 35 s (20 atoms, 72 k-points) on 16 vCPUs, summing to 65 s.", "Our DFT code, r²SCAN single point with band energies, 3 runs (40 atoms, spin-polarised): from 56 s (18 k-points, bands at 13 k-points) to 1.9 min (48 k-points, bands at 26 k-points) on 16 vCPUs, summing to 4.1 min.", "Our DFT code, r²SCAN+SOC single point with band energies (40 atoms, 18 k-points, bands at 13 k-points): 3.7 min on 16 vCPUs (Intel Xeon).", "Together these used 4.3 vCPU-hours."]}}